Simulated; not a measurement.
{"formula": "B6P", "space_group": "R-3m", "property": "phonon spectrum", "method": {"name": "harmonic phonons by finite displacements in r²SCAN", "program": "The DFT code for the forces and phonopy 4.13 for the interpolation, with our own scripts for the force constants and sums", "known_error": "In our tests of r²SCAN on insulators without moments, the highest optical frequency at Γ, without any longitudinal shift, was typically 1.3% from the measured one (91 crystals) and the entropy at 298 K 1.2% (62), with nine in ten within about 6 and 4%, but one soft polar mode was 30% too low."}, "notes": ["The force constants are from frozen waves at 6 distinct wavevectors, on a superlattice that is at least 11 Å across.", "The LO–TO splitting is from Born charges and ε∞ found by perturbation theory with r²SCAN.", "The sums over the modes are given whether or not the crystal survives to each temperature, and leave out anharmonicity and thermal expansion.", "An instability between the calculated wavevectors could be missed, as could a weak one to a uniform strain.", "The Debye temperature is that of a Debye spectrum with the same mean frequency, and can lie far from the usual one, which rests on the sound waves.", "The dispersion's lines are in the reciprocal axes of the conventional cell, and run from Γ up to the wave that doubles the primitive cell. A point with * is interpolated, which is least sure for the lowest branches, and can make a real mode imaginary. At ζ = 0 the longitudinal modes have their shift for that direction.", "Wavevectors q are in the reciprocal axes of the conventional cell.", "The remaining notes are on the crystal's structure and ground state.", "The gap in r²SCAN is typically 20 to 30% too narrow, by our tests."], "values": {"has_imaginary_modes": false, "highest_frequency_cm-1": 1067, "optical_frequencies_at_gamma_cm-1": [342, 376, 376, 429, 467, 467, 474, 506, 506, 529, 529, 565, 616, 617, 617, 648, 726, 726, 765, 765, 774, 779, 779, 813, 813, 820, 824, 824, 867, 872, 934, 993, 993, 999, 999, 1001, 1036, 1061, 1061], "frequencies_at_zone_boundary_cm-1": {"q = (1/2, 0, 1/2)": [233, 246, 287, 311, 390, 395, 408, 423, 449, 468, 471, 537, 537, 556, 575, 596, 628, 640, 649, 682, 702, 704, 756, 762, 770, 779, 782, 811, 824, 845, 845, 890, 892, 950, 973, 987, 1003, 1005, 1005, 1042, 1053, 1054], "q = (0, 1/2, 1)": [248, 267, 332, 342, 342, 356, 401, 431, 445, 475, 508, 510, 567, 578, 588, 619, 622, 633, 635, 666, 683, 703, 705, 757, 765, 771, 793, 826, 829, 845, 854, 891, 901, 942, 975, 978, 998, 1010, 1020, 1049, 1050, 1057], "q = (0, 0, 3/2)": [252, 252, 276, 276, 284, 306, 342, 342, 419, 560, 567, 567, 615, 615, 626, 632, 632, 655, 655, 664, 669, 669, 679, 718, 756, 762, 762, 806, 847, 847, 868, 894, 894, 934, 990, 990, 991, 1014, 1014, 1057, 1067, 1067]}, "dispersion_cm-1": {"(ζ, 0, 0)": {"ζ = 0": [0, 0, 0, 342, 376, 376, 429, 467, 468, 474, 506, 508, 529, 529, 565, 616, 617, 618, 648, 726, 726, 765, 765, 774, 779, 780, 813, 813, 820, 824, 824, 867, 872, 935, 993, 994, 999, 999, 1001, 1036, 1061, 1061], "ζ = 3/4*": [229, 245, 302, 324, 335, 348, 376, 391, 398, 496, 536, 545, 570, 586, 601, 613, 637, 649, 653, 679, 679, 700, 707, 746, 756, 768, 788, 819, 835, 843, 859, 883, 899, 942, 978, 988, 997, 1009, 1013, 1050, 1059, 1060], "ζ = 3/2": [248, 267, 332, 342, 342, 356, 401, 431, 445, 475, 508, 510, 567, 578, 588, 619, 622, 633, 635, 666, 683, 703, 705, 757, 765, 771, 793, 826, 829, 845, 854, 891, 901, 942, 975, 978, 998, 1010, 1020, 1049, 1050, 1057]}, "(ζ, ζ, 0)": {"ζ = 0": [0, 0, 0, 342, 376, 376, 429, 467, 468, 474, 506, 508, 529, 529, 565, 616, 617, 618, 648, 726, 726, 765, 765, 774, 779, 780, 813, 813, 820, 824, 824, 867, 872, 935, 993, 994, 999, 999, 1001, 1036, 1061, 1061], "ζ = 1/3*": [236, 304, 311, 324, 369, 383, 396, 412, 450, 456, 500, 510, 553, 566, 605, 611, 612, 635, 645, 686, 696, 702, 712, 759, 762, 767, 797, 816, 833, 844, 849, 893, 897, 951, 973, 978, 999, 1010, 1014, 1045, 1051, 1055], "ζ = 1/2": [248, 267, 332, 342, 342, 356, 401, 431, 445, 475, 508, 510, 567, 578, 588, 619, 622, 633, 635, 666, 683, 703, 705, 757, 765, 771, 793, 826, 829, 845, 854, 891, 901, 942, 975, 978, 998, 1010, 1020, 1049, 1050, 1057]}, "(0, 0, ζ)": {"ζ = 0": [0, 0, 0, 350, 376, 376, 429, 467, 467, 474, 506, 506, 529, 529, 565, 617, 617, 617, 648, 726, 726, 765, 765, 774, 779, 779, 813, 813, 820, 824, 824, 867, 875, 937, 993, 993, 999, 999, 1001, 1036, 1061, 1061], "ζ = 3/4": [174, 174, 233, 359, 359, 363, 370, 376, 376, 493, 533, 533, 567, 567, 622, 632, 635, 635, 651, 681, 681, 724, 724, 759, 765, 765, 795, 828, 828, 838, 868, 878, 878, 935, 989, 989, 996, 1007, 1007, 1048, 1062, 1062], "ζ = 3/2": [252, 252, 276, 276, 284, 306, 342, 342, 419, 560, 567, 567, 615, 615, 626, 632, 632, 655, 655, 664, 669, 669, 679, 718, 756, 762, 762, 806, 847, 847, 868, 894, 894, 934, 990, 990, 991, 1014, 1014, 1057, 1067, 1067]}}, "density_of_states": {"bin_width_cm-1": 100, "percent_of_modes": [0, 1, 5, 11, 8, 10, 14, 15, 14, 9, 13]}, "mean_frequency_cm-1": 688, "mean_frequency_by_element_cm-1": {"B": 730, "P": 433}, "debye_temperature_of_the_mean_frequency_K": 1319, "widest_gap_cm-1": 29, "branch_groups": [{"branches": 33, "range_cm-1": [0, 905], "kinetic_energy_percent": {"B": 83, "P": 17}}, {"branches": 1, "range_cm-1": [934, 952], "kinetic_energy_percent": {"B": 94}}, {"branches": 5, "range_cm-1": [973, 1020], "kinetic_energy_percent": {"B": 96}}, {"branches": 3, "range_cm-1": [1036, 1067], "kinetic_energy_percent": {"B": 100}}], "zero_point_energy_meV_per_atom": 127.9, "vibrational_free_energy_meV_per_atom": {"50 K": 128, "100 K": 128, "200 K": 126, "298 K": 122, "600 K": 85, "1000 K": -11}, "vibrational_entropy_J_per_K_mol_atoms": {"50 K": 0.0, "100 K": 0.4, "200 K": 2.7, "298 K": 6.2, "600 K": 17.3, "1000 K": 28.3}, "isochoric_heat_capacity_J_per_K_mol_atoms": {"50 K": 0.1, "100 K": 1.3, "200 K": 6.2, "298 K": 11.4, "600 K": 19.7, "1000 K": 22.8}, "isochoric_specific_heat_at_298_K_J_per_g_K": 0.83, "mean_on_site_force_constant_N_per_m": {"B": 372, "P": 400}, "rms_displacement_along_one_axis_at_298_K_Å": {"B": 0.057, "P": 0.049}, "rms_displacement_along_one_axis_at_0_K_Å": {"B": 0.05, "P": 0.038}, "rms_displacement_by_axis_at_298_K_Å": {"B": {"c": 0.057, "perpendicular to c": 0.057}, "P": {"c": 0.054, "perpendicular to c": 0.047}}}, "measured": ["Measured: Debye temperature 1160 K (boron carbide type, from elastic constants, sound velocities)."], "structure": {"cell": {"a": 5.98, "c": 11.829}, "sites": [["B", "18h", 0.1046, 0.8954, 0.3826], ["B", "18h", 0.1555, 0.8445, 0.5284], ["P", "6c", 0, 0, 0.0949]], "relaxed_in": "r²SCAN", "starting_structure": "a calculated one from the Materials Project"}, "ground_state": {"method": "r²SCAN", "program": "dft", "energy_above_hull_meV_per_atom": 0, "magnetic_order": "none"}, "notes_on_the_results": {"notes": ["The optical frequencies at Γ are without the shift of the longitudinal modes, which takes none above the highest.", "The zone's boundary is listed only where a wave doubles the cell. The softest mode there has 82% of its kinetic energy on P and 18% on B, and moves the atoms mostly along c. P moves furthest."]}, "run_times": {"this_property": ["r²SCAN single point (14 atoms, 256 k-points): 8 s on 4 vCPUs (AMD EPYC).", "r²SCAN single point, 56 runs: from 6 s (14 atoms, 256 k-points) to 32 s (56 atoms, 64 k-points) on 16 vCPUs, summing to 14 min.", "r²SCAN DFPT permittivity and Born charges with their ground state (14 atoms, 5×5×5 k-mesh, further k-points of its own for the field's response): 12 s on 16 vCPUs (Intel Xeon).", "phonopy, phonon spectrum and thermal properties from given force constants (14 atoms): 3 s on 4 vCPUs (AMD EPYC).", "phonopy, phonon density of states from given force constants (14 atoms): 3 s on 4 vCPUs (AMD EPYC).", "phonopy, phonon dispersion from given force constants (14 atoms): 2 s on 4 vCPUs (AMD EPYC).", "Together these used 3.7 vCPU-hours."]}}